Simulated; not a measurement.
{"formula": "LaYRu4P4", "space_group": "P4/mmm", "property": "electric field gradients and quadrupole couplings", "method": {"name": "r²SCAN", "program": "dft", "known_error": "In our tests on 74 crystals, 83 quadrupole couplings of various elements lay typically 10% from the measured ones, and within 25% four times in five, though small ones can be far off."}, "notes": ["The gradients are for atoms at rest. Vzz is the tensor's principal value of largest size. A coupling is the size of eQVzz/h, for the isotope's tabulated quadrupole moment Q (Stone, IAEA, INDC(NDS)-0833, 2021). A site's number counts its element's sites in the structure's order."], "caution": "Some of these results are doubtful; see the notes after them.", "values": {"sites": {"La": {"Vzz_1e21_V_per_m2": -4.67, "asymmetry": 0.0, "Vzz_axis": "along c", "isotope": "139La", "quadrupole_coupling_size_MHz": 23.3, "highest_NQR_line_MHz": 4.99}, "Y": {"Vzz_1e21_V_per_m2": -4.12, "asymmetry": 0.0}, "Ru": {"Vzz_1e21_V_per_m2": 1.74, "asymmetry": 0.63, "isotope": "101Ru", "quadrupole_coupling_size_MHz": 19.4, "highest_NQR_line_MHz": 5.45}, "P1": {"Vzz_1e21_V_per_m2": 3.93, "asymmetry": 0.0}, "P2": {"Vzz_1e21_V_per_m2": 0.49, "asymmetry": 0.0}}}, "structure": {"cell": {"a": 4.028, "c": 10.289}, "sites": [["La", "1a", 0, 0, 0], ["Y", "1d", 0.5, 0.5, 0.5], ["Ru", "4i", 0, 0.5, 0.2688], ["P", "2g", 0, 0, 0.3807], ["P", "2h", 0.5, 0.5, 0.1544]], "relaxed_in": "r²SCAN", "starting_structure": "a guess, made by putting other elements into another crystal's structure, and relaxing or resizing it with learned potentials"}, "ground_state": {"method": "r²SCAN", "program": "dft", "energy_above_hull_meV_per_atom": 0, "magnetic_order": "none"}, "notes_on_the_results": {"notes": ["At Y, Ru, P1 and P2, a coarser mesh of k-points may change the gradient by up to a quarter, or by 0.04 × 10²¹ V/m² where it is small."]}, "run_times": {"this_property": ["r²SCAN single point with electric field gradients (10 atoms, 2,400 k-points): 13 s on 16 vCPUs (AMD EPYC).", "r²SCAN single point with electric field gradients (10 atoms, 1,152 k-points): 26 s on 4 vCPUs (AMD EPYC).", "Together these used 5.2 vCPU-minutes."]}}